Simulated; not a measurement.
{"formula": "BaCo2F6", "space_group": "P-31m", "property": "refractive index and optical absorption", "method": {"name": "r²SCAN+U by independent particles, moved to HSE06's gap, without excitons, local fields, phonons or spin–orbit coupling", "program": "dft", "known_error": "We have no test on magnets, and in our tests on 54 other crystals with direct gaps over 1.2 eV, it missed the refractive index measured below the gap by 3% on average."}, "notes": ["In a magnet one shift for all transitions is crude, and those within an ion's own shell, which colour many such crystals, are missing.", "The onsets share the error of HSE06's gap. In our tests on 44 magnetic insulators of 3d metals, HSE06 missed the measured gap, mostly an edge of absorption, by 0.7 eV on average, and was usually too wide.", "The remaining notes are on the crystal's structure and ground state.", "In our tests on five chlorides and bromides, the gap in r²SCAN with a U was up to 1.5 eV too narrow. We have tested no fluoride, whose gap may be several eV too narrow.", "r²SCAN+U can choose the wrong magnetic order, or give one to a crystal that really has none."], "caution": "Some of these results are doubtful; see the notes after them.", "structure": {"cell": {"a": 5.423, "c": 5.557}, "sites": [["Ba", "1a", 0, 0, 0], ["Co", "2d", "1/3", "2/3", 0.5], ["F", "6k", 0.368, 0, 0.3002]], "relaxed_in": "r²SCAN+U (U = 2.3 eV on Co)", "starting_structure": "a calculated one from the Alexandria database"}, "values": {"refractive_index_at_long_wavelengths": 1.49, "electronic_permittivity": 2.21, "refractive_index_at_589_nm": 1.49, "refractive_index_at_589_nm_by_polarisation": {"across c": 1.5, "along c": 1.49}, "birefringence_at_long_wavelengths": 0.007, "birefringence_at_589_nm": 0.008, "abbe_number": 76, "onset_of_direct_absorption_at_1_per_μm_eV": 5.11, "onset_above_band_gap_eV": 0.03, "onset_of_direct_absorption_at_10_per_μm_eV": 8.02, "direct_absorption_at_589_nm_per_μm": 0, "efficiency_of_an_ideal_solar_cell_0.5_μm_thick_by_direct_absorption_percent": 0.0}, "ground_state": {"method": "r²SCAN+U", "program": "dft", "energy_above_hull_meV_per_atom": 34, "magnetic_order": "ferromagnetic", "kind_of_order_is_decided_in_this_method": false}, "notes_on_the_results": {"notes": ["Every transition is moved up by 1.10 eV, which makes the least direct gap 5.09 eV, as in HSE06. That is also its band gap, to within 0.02 eV.", "The transition across r²SCAN+U's least direct gap, at Γ, is forbidden or nearly so: its Kane energy 2|p|²/m is under 0.01 eV. The first transition at that point whose mean Kane energy is 1 eV or more lies 3.00 eV higher.", "Some polarisation reaches 1 per μm at 5.10 eV, but from 5.35 to 6.15 eV none does, and only at 6.17 eV do they all. By axis, it is first reached at 5.10 eV across c and 6.16 eV along c. In between, the strongest absorption falls back to 0.00 per μm, at 5.50 eV.", "Up to 12 eV, the mean ε₂, smoothed, has peaks of 1.9 at 9.3 eV and 1.9 at 10.8 eV.", "A weaker band lies below the main absorption, and the onset at 1 per μm may be either's.", "The remaining notes are on the crystal's structure and ground state.", "The magnetic order is undecided, since the lowest states are too close to rank with confidence."]}, "run_times": {"this_property": ["HSE06 single point with band energies (9 atoms, 4×4×4 k-mesh, bands at 1 k-point, spin-polarised): 41 s on 16 vCPUs (AMD EPYC).", "r²SCAN+U single point with independent-particle optics, 2 runs (9 atoms, 392 k-points, spin-polarised): 52 s (1 k-point for the optics, 32 empty bands) and 14 min (45 empty bands) on 4 vCPUs (AMD EPYC).", "Together these used 72 vCPU-minutes."]}}